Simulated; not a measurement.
{"formula": "Sc2CrFe5B2", "space_group": "P42_12", "property": "orbital make-up of the electronic states", "method": {"name": "r²SCAN, with Löwdin's projections of the states", "program": "our DFT code", "known_error": "In our tests on 61 crystals, our DFT code and VASP agreed within 0.05 eV on a centre and 1 point on a share nine times in ten, but another choice of orbitals often changes a share by 10 to 60% of itself, and typically moves a centre by 0.1 eV, or by 0.3 for an early metal's d and 0.7 for a metal's p."}, "notes": ["Our DFT code projects the states on free atoms' orbitals, made orthogonal by Löwdin's method, and our own script averages over energy, so counts and shares are approximate.", "A shell's centre is the mean energy of the middle 80% of its filled states, over all its element's atoms, and its marks are the means around their 10% and 90% points. Its count includes its share of the bonds, so a formally empty shell has one too.", "Energies are from the Fermi level, and states are counted down to −12 eV, or −17 for Sc 3d, Cr 3d and B 2p. A shell may have gaps between its marks, so its centre is a mean and needn't be a level. Weight in a distant band can pull a mark far out, and the centre too.", "Densities of states are of both spins, and are converged to about 5%, except beside narrow peaks and in dips. Those at the Fermi level are averaged over about 0.1 eV, so beside a steep edge they take in its tail.", "The rest of the states lies in shells that aren't named, such as most elements' outer s, or in no orbital, as between the atoms. Most metals' empty p shells aren't projected on, so their neighbours' counts and shares take in part of that weight.", "The d shell of Sc is wide enough to take in part of the neighbours' states, so its weight in the filled states and at the Fermi level can be too high.", "The remaining notes are on the crystal's structure and ground state.", "r²SCAN puts the magnetic metals Cr, Fe and Co too low in energy beside many of their compounds, so one that has been made can seem unstable, most of all where that element is among its competing phases.", "r²SCAN can give a metal moments that are too large, or that the real one lacks, and can choose the wrong order."], "caution": "The crystal's structure or ground state is in some doubt; see the notes after the results.", "values": {"filled_shells": {"Sc 3d": {"electrons_per_atom": 2.0, "centre_eV": -2.22, "lower_mark_eV": -5.3, "upper_mark_eV": -0.5}, "Cr 3d": {"electrons_per_atom": 5.1, "centre_eV": -2.1, "lower_mark_eV": -3.8, "upper_mark_eV": -0.5}, "Fe 3d": {"electrons_per_atom": 6.7, "centre_eV": -2.62, "lower_mark_eV": -4.4, "upper_mark_eV": -0.7}, "B 2p": {"electrons_per_atom": 2.9, "centre_eV": -3.59, "lower_mark_eV": -5.9, "upper_mark_eV": -1.1}}, "states_at_the_fermi_level_per_eV_per_atom": 0.38, "mean_states_per_eV_per_atom_in_ranges_from_the_fermi_level": {"−1.5 to 0 eV": 0.9, "−0.3 to 0 eV": 0.67, "0 to 0.3 eV": 0.48, "0 to 1.5 eV": 0.78}, "shares_at_the_fermi_level_percent": {"Fe 3d": 58, "Sc 3d": 14, "Cr 3d": 13, "B 2p": 7, "the rest": 8}, "states_at_the_fermi_level_per_eV_per_atom_of_its_element": {"Sc 3d": 0.26, "Cr 3d": 0.49, "Fe 3d": 0.44, "B 2p": 0.14}}, "structure": {"cell": {"a": 9.035, "c": 2.966}, "sites": [["Sc", "4e", 0.1718, 0.1718, 0], ["Cr", "2c", 0, 0.5, 0.047], ["Fe", "2b", 0, 0, 0.5], ["Fe", "8g", 0.0677, 0.7179, 0.4879], ["B", "4e", 0.379, 0.379, 0]], "relaxed_in": "r²SCAN", "starting_structure": "a calculated one from the Alexandria database"}, "ground_state": {"method": "r²SCAN", "program": "our DFT code", "energy_above_hull_meV_per_atom": 219, "magnetic_order": "antiferromagnetic", "kind_of_order_is_decided_in_this_method": false}, "notes_on_the_results": {"notes": ["Within 1.5 eV of the Fermi level the density of states, per eV and atom and averaged over about 0.1 eV, is highest (1.24) at +0.75 eV. Within 1.5 eV of the Fermi level it is lowest (0.37) at +0.05 eV.", "The remaining notes are on the crystal's structure and ground state.", "The crystal's relaxation began in space group P4/mbm with 20 atoms in the primitive cell, and didn't keep that symmetry.", "The magnetic order is undecided, since the lowest states are too close to rank with confidence."]}, "run_times": {"this_property": ["Our DFT code, r²SCAN single point with density of states (40 atoms, 96 k-points, 704-point k-mesh for the density of states, spin-polarised): 23 min on 16 vCPUs (Intel Xeon)."]}}